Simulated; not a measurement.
{"formula": "Mn(HF2)2", "space_group": "Fddd", "property": "Bader charges", "method": {"name": "r²SCAN+U (U = 1.7 eV on Mn), with Bader's analysis of the density", "program": "our DFT code", "known_error": "In our tests on over 100 crystals, our DFT code's and VASP's mean charges of an element differed by 0.01 e in the median, and by about 0.3 e at most, in perchlorates, where our DFT code's match a calculation with all the electrons."}, "notes": ["A Bader charge is not an oxidation state: in a salt it's usually smaller, and in an alloy it also counts how the atoms share the space.", "Our own script averages the atoms' charges, and gives any maximum of the density on a bond between two like atoms of a non-metal or metalloid to those atoms.", "The remaining notes are on the crystal's structure and ground state.", "In our tests on five chlorides and bromides, the gap in r²SCAN with a U was up to 1.5 eV too narrow. We have tested no fluoride, whose gap may be several eV too narrow.", "r²SCAN+U can choose the wrong magnetic order, or give one to a crystal that really has none."], "values": {"mean_charges_e": {"Mn": 1.7, "H": 0.74, "F": -0.8}, "mean_basin_volumes_Å3": {"Mn": 9.6, "H": 0.8, "F": 13.4}}, "structure": {"origin_choice": 2, "cell": {"a": 5.436, "b": 9.578, "c": 9.992}, "sites": [["Mn", "8a", 0.125, 0.125, 0.125], ["H", "16g", 0.125, 0.125, 0.5054], ["F", "32h", 0.0388, 0.3013, 0.9917]], "relaxed_in": "r²SCAN+U (U = 1.7 eV on Mn)", "starting_structure": "a calculated one, made by putting other elements into a structure from the Materials Project or the Crystallography Open Database and relaxing it with the learned potential PET-OMat"}, "ground_state": {"method": "r²SCAN+U", "program": "our DFT code", "energy_above_hull_meV_per_atom": 0, "magnetic_order": "antiferromagnetic"}, "run_times": {"this_property": ["Our DFT code, r²SCAN+U single point with Bader charges (14 atoms, 7×7×7 k-mesh, spin-polarised): 23 s on 16 vCPUs (Intel Xeon)."]}}